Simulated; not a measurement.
{"formula": "HfN", "space_group": "Fm-3m", "property": "relaxed structure and formation energy", "method": {"name": "r²SCAN", "program": "dft", "known_error": "On compounds other than oxides and halides in our tests, it missed measured formation enthalpies by 0.06 eV per atom and volumes by 1.6% on average. Its competing phases and elements may have used any of our builds. Put on one zero, their energies agreed within 0.13 meV per atom in nine of ten, but about one magnetic run in fifty ended in another state."}, "notes": ["A learned potential took the relaxation's first steps, and DFT finished it. No distortion of lower symmetry was looked for, except any that an order of spins or orbitals brings, so the crystal may be unstable against one.", "The values with spin–orbit coupling rest on a further run, with no atom moved. All the others leave it out.", "The hull is built from a list of measured and predicted phases of these elements, in the same method. Most of those were relaxed by a learned potential and then loosely by DFT, which in a few left the potential's cell as it was.", "In our tests the cohesive energies of 22 transition metals missed by 0.4 eV per atom on average, and a compound carries its elements' errors in proportion.", "The states at the Fermi level are averaged over about 0.1 eV.", "The formation energy is relative to hcp Hf and N₂ molecules.", "A real form can lie above another if it is made at high pressure or temperature. DFT can also misrank two forms, as r²SCAN puts rutile above anatase, and hcp Co above bcc."], "values": {"formation_energy_eV_per_atom": -1.879, "energy_above_hull_meV_per_atom": 39, "cohesive_energy_eV_per_atom": 7.45, "band_gap_eV": 0.0, "states_at_fermi_level_per_eV_per_atom": 0.3, "unenhanced_sommerfeld_coefficient_mJ_per_K2_per_mol_of_atoms": 0.7, "density_g_per_cm3": 13.8, "volume_Å3_per_atom": 11.58, "magnetic_order": "none", "formation_energy_with_spin_orbit_eV_per_atom": -1.873, "band_gap_with_spin_orbit_eV": 0.0, "states_at_fermi_level_with_spin_orbit_per_eV_per_atom": 0.29, "dimensions_of_bonding": 3, "is_polar": false, "nearest_neighbours_Å": {"Hf–N": 2.26}, "neighbours": {"Hf": "6 N at 2.26 Å and 12 Hf at 3.20 Å [HfN₆ octahedron]", "N": "6 Hf at 2.26 Å"}, "lowest_mixture_of_other_formulas": [{"formula": "Hf11N12", "space_group": "P-1", "share_of_atoms": 0.821, "formation_energy_eV_per_atom": -1.911, "structure_is_from": "OQMD"}, {"formula": "Hf3N2", "space_group": "R-3m", "share_of_atoms": 0.179, "formation_energy_eV_per_atom": -1.608, "structure_is_from": "the Materials Project"}], "energy_above_that_mixture_meV_per_atom": -23}, "measured": ["Measured at an unlisted temperature: a = 4.518 Å (Rudy, Metallurgical Transactions 1, 1249, 1970; COD 1539063). The relaxed volume is 0.5% larger.", "The measured enthalpy of formation is −1.936 eV per atom, at 298 K, by combustion calorimetry, taken here to be of the form with space group Fm-3m (quoted by Ushakov et al., Materials, 2019).", "The measured hardness is 16.3 GPa, on a bulk sample (quoted by Magnuson et al., arXiv:2112.14099, 2021).", "The measured melting point is 3658 K (quoted by Pei et al., Advanced Science, 2026).", "The measured resistivity is 14.2 μΩ cm, at an unstated temperature, on an epitaxial film (quoted by Villamayor et al., arXiv:1808.10614, 2018).", "The measured superconducting critical temperature is 9.18 K (quoted by Das et al., arXiv:2406.03226, 2024).", "The measured elastic constants are C₁₁ = 679 GPa, C₁₂ = 119 GPa and C₄₄ = 150 GPa, with an uncertainty that may reach 10 to 15%, at room temperature, by neutron scattering (quoted by Wu et al., arXiv:cond-mat/0412374, 2004).", "A measured enthalpy of formation is usually for about 298 K, and from the elements in their standard states. It includes zero-point motion and the heat that the compound and its elements take up from 0 K, which a calculated formation energy leaves out.", "Measured: Sommerfeld coefficient 1.36 mJ/(K²·mol of atoms) (B1, low-temperature specific heat).", "Measured: Sommerfeld coefficient 1.36 mJ/(K²·mol of atoms) (nearly stoichiometric composition).", "Measured: band gap 0 eV (a metal, no gap).", "Measured: cohesive energy 8.04 eV per atom.", "Measured: cohesive energy 7.99 eV per atom (NaCl type).", "Measured: cohesive energy 8.03 eV per atom (NaCl type).", "Measured: density 13.7 g/cm³ (cubic, approximate).", "Measured: density 13840 kg/m³, or 13.84 g/cm³.", "Measured: density 13.8 g/cm³ (cubic, 298 K).", "Measured: formation enthalpy -369.2 kJ/mol (298.15 K).", "Measured: formation enthalpy -373.6 kJ/mol (298.15 K).", "Measured: formation enthalpy -88.2 kcal/mol (B1, 298 K).", "Measured: volume 11.53 Å³/atom (diffraction)."], "structure": {"cell": {"a": 4.525}, "sites": [["Hf", "4a", 0, 0, 0], ["N", "4b", 0.5, 0.5, 0.5]], "relaxed_in": "r²SCAN", "before_relaxation": {"source": "a measured one from the Crystallography Open Database", "space_group": "Fm-3m", "cell": {"a": 4.518}, "sites": [["Hf", "4a", 0, 0, 0], ["N", "4b", 0.5, 0.5, 0.5]]}}, "notes_on_the_results": {"notes": ["Through its 6 N, Hf shares edges with 12 Hf, and corners with 6 Hf (Hf–N–Hf 180°).", "The crystal lies 39 meV per atom above another structure of this formula, one from OQMD in space group P6_3/mmc. That structure has a formation energy of −1.918 eV per atom and 11.6 Å³ per atom, and is listed with 8 atoms in its primitive cell. On its own mesh of k-points, that structure's gap is zero in r²SCAN.", "The relaxed crystal is itself among the listed phases, one from the Materials Project, and the Materials Project or the COD lists a sample in its space group.", "No lower state came from starting with parallel spins."]}, "run_times": {"relaxation_and_ground_state": ["r²SCAN single point, 4 runs (2 atoms): from 2 s (13×13×13 k-mesh, light settings) to 3 s (13×13×13 k-mesh, spin-polarised, light settings) on 4 vCPUs, summing to 10 s.", "r²SCAN relaxation, 2 runs (2 atoms): 6 s (21×21×21 k-mesh, 2 steps) and 7 s (16×16×16 k-mesh, 5 steps) on 4 vCPUs (Intel Xeon).", "r²SCAN single point with band energies (2 atoms, 12×12×12 k-mesh, bands at 298 k-points): 8 s on 4 vCPUs (Intel Xeon Platinum 8259CL).", "r²SCAN single point with density of states (2 atoms, 18×18×18 k-mesh): 8 s on 4 vCPUs (Intel Xeon Platinum 8175M).", "r²SCAN+SOC single point with density of states (2 atoms, 18×18×18 k-mesh): 8 s on 4 vCPUs (AMD EPYC 9R45).", "Together these used 3.1 vCPU-minutes."]}}